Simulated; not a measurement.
{"formula": "Cs2Sn2O3", "space_group": "Pnma", "property": "band gap", "method": {"name": "HSE06, without phonons or spin–orbit coupling, but for the values that name the coupling", "program": "dft", "known_error": "In our tests on 31 oxides and halides of Zn, Cd, Ga, In, Ge, Sn or Sb, HSE06's gap was nearly always narrower than the measured one, by 0.55 eV on average."}, "notes": ["HSE06's band edges were sought on its k-mesh, at points where the ground state's bands lie at or near their edges, and where its own levels pointed to a narrower gap. So a place that symmetry doesn't fix is usually taken from those bands, and is only rough.", "The change that spin–orbit coupling makes to the gap is from HSE06 made self-consistent with it.", "Coordinates of k are in the reciprocal axes of the conventional cell."], "structure": {"cell": {"a": 13.623, "b": 6.087, "c": 8.839}, "sites": [["Cs", "4c", 0.0934, 0.25, 0.1662], ["Cs", "4c", 0.3701, 0.25, 0.9693], ["Sn", "4c", 0.1318, 0.25, 0.7221], ["Sn", "4c", 0.303, 0.25, 0.4226], ["O", "4c", 0.1587, 0.25, 0.4944], ["O", "8d", 0.2264, 0.5026, 0.7691]], "relaxed_in": "r²SCAN+rVV10", "starting_structure": "a measured one from the Crystallography Open Database"}, "values": {"band_gap_eV": 3.41, "gap_type": "indirect", "valence_top_at": "near k = (0, 0, 0.2)", "conduction_bottom_at": "near k = (0, 0.3, 0.32)", "least_direct_gap_eV": 3.45, "least_direct_gap_at": "near k = (0, 0.25, 0.25)", "band_gap_with_spin_orbit_eV": 3.41, "least_direct_gap_with_spin_orbit_eV": 3.45}, "ground_state": {"method": "r²SCAN+rVV10", "program": "dft", "energy_above_hull_meV_per_atom": 0, "band_gap_eV": 2.84, "band_gap_with_spin_orbit_eV": 2.84, "magnetic_order": "none"}, "run_times": {"this_property": ["HSE06 single point with band energies (28 atoms, 18 k-points, bands at 9 k-points): 61 s on 32 vCPUs (AMD EPYC).", "HSE06 single point with band energies (28 atoms, 6 k-points, bands at 3 k-points): 35 s on 16 vCPUs (AMD EPYC).", "HSE06+SOC single point with band energies (28 atoms, 6 k-points, bands at 3 k-points): 4.3 min on 32 vCPUs (AMD EPYC).", "Together these used 3.0 vCPU-hours."]}}